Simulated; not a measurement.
{"material": "amorphous B₃₂Ti₃₀Ta₂₃W₁₅", "nominal_atomic_percent": {"B": 32.0, "Ta": 23.0, "Ti": 30.0, "W": 15.0}, "how_its_cells_were_made": "The learned potential PET-MAD-S 1.6 cooled 6 melts of about 100 atoms (starting temperature 4400 to 4500 K) at 120 K/ps, with its pressure corrected to DFT's, to 45% of their starting temperature, and then to 300 K in a few ps. VASP, in r²SCAN at one k-point, without spin, then relaxed each glass's atoms and volume at 0 K. So fast a quench leaves more disorder than a real glass has, and the composition may really crystallise or unmix.", "cells": 6, "density": {"method": "The volume that VASP's r²SCAN gave after the learned potential's quench.", "known_error": "Against 31 measured amorphous metals it was 3% high on average, and its root-mean-square error in a change was 9%.", "g_per_cm3": 10.6}, "resistivity": {"method": "Calculated by the Kubo–Greenwood formula, in r²SCAN without spin, by our plane-wave PAW DFT code, at 500 eV on a shifted 3×3×3 mesh. The formula's delta function is broadened to a half-width of 0.1 eV at 1/e of its height. The cells' conductivities are averaged over the axes and then over the cells. The structure is VASP's relaxed one, with no thermal motion, so the temperature enters only by the Fermi function. Spin–orbit coupling, localisation beyond the cell, and a real sample's impurities, voids and surfaces are left out.", "known_error": "It narrowly missed our bar on 93 measured amorphous metals with under 40% of Mn, Fe and Co. It was about 10% low on average, and the root-mean-square error of the logarithm was 26% (32% among films), against 53% for one constant. By a split made afterwards, the 71 that are based on transition metals give 21% against 28%, with 83% of clearly different pairs in the right order, where our bar is 85%. All ten that measure over 300 µΩ cm came out at 0.4 to 0.7 of that. Only one of the 93 held nitrogen, and none was a boride or phosphide of an early transition metal.", "numerical_tests": "In tests on other cells, a 4×4×4 mesh moved seven resistivities by −2 to +7%. In PBEsol, 200 atoms moved three glasses' by about 1%, and raised a better conductor's by 19%. Our own sum on VASP's matrix elements agreed within 3% in three cells, in r²SCAN and PBEsol.", "cautions": ["Some of these results are doubtful; see the notes after them."], "at_300_k_microohm_cm": 195.0, "its_standard_error_over_the_cells": 2.0, "by_cell_microohm_cm": {"1": 194.0, "2": 191.0, "3": 192.0, "4": 203.0, "5": 195.0, "6": 193.0}, "at_other_broadenings_microohm_cm": {"0.05 eV": 205.0, "0.2 eV": 190.0, "0.4 eV": 181.0}, "notes_on_the_results": {"cautions": ["In cells 2 and 5, the program found no broadening at which the conductivity is level at 300 K.", "Among the checked alloys that were calculated at 100 to 200 µΩ cm, one constant did as well as this method (22%), so a small difference from another such alloy may not be real."]}}, "thermal_conductivity": {"method": "The electrons' part is from the same Kubo–Greenwood sums, in r²SCAN without spin, by our plane-wave PAW DFT code. The vibrations' part is by the harmonic theory of Allen and Feldman, in r²SCAN without spin, by our plane-wave PAW DFT code. That relaxed the atoms of cells 1 and 2 again, and found the force constants by perturbation theory, at 500 eV and Γ with the levels smeared by 0.2 eV. They were interpolated to 4×4×4 wavevectors, and the theory's delta function was given a standard deviation of 0.72 to 0.73 meV. The structure is frozen at every temperature. Anharmonicity and the long free paths of sound waves are left out.", "known_error": "It failed our check on 17 totals from laboratories, with a root-mean-square error of the logarithm of 44%, against 42% for a guess from one resistivity for all. Without one paper's three Fe–Sn films, whose values are indirect, those are 27 and 39%. By a split made afterwards, the seven non-magnetic ones, all bulk glasses of Zr or Pd, give 9 and 15%, but are too few to judge by. The electrons' part has the resistivity's error. In five non-magnetic glasses the vibrations' part was 0.4 to 0.8 of what the measured total leaves after the Wiedemann–Franz law. Only room temperature was compared.", "total_at_300_k_w_per_m_k": 4.26, "electrons_part_at_300_k_w_per_m_k": 3.82, "their_lorenz_number_v2_per_k2": 2.48e-08, "vibrations_part_at_300_k_w_per_m_k": 0.44, "total_by_temperature_w_per_m_k": {"100 K": 1.59, "150 K": 2.28, "200 K": 2.95, "250 K": 3.61, "300 K": 4.26, "400 K": 5.58, "500 K": 6.91, "600 K": 8.25}}, "thermopower": {"method": "The same Kubo–Greenwood sums, in r²SCAN without spin, by our plane-wave PAW DFT code.", "known_error": "It isn't converged in the mesh or the broadening, and halving or doubling that flipped its sign in about a third of 270 alloys. In three papers' nine glasses, eight of them based on Ca or Ga, its sign was right, and its root-mean-square error was 4 µV/K, against 6 for guessing zero. It didn't follow their changes with composition.", "at_300_k_microvolt_per_k": 0.5, "its_standard_error_over_the_cells": 2.0, "at_other_broadenings_microvolt_per_k": {"0.05 eV": -2.9, "0.2 eV": 1.1}}, "density_of_states": {"method": "Our sums over the same levels, in r²SCAN without spin, by our plane-wave PAW DFT code, each broadened by exp(−x²/s²) with s = 0.15 eV, and counting both spins.", "known_error": "It wasn't checked against measurements. A measured Sommerfeld coefficient is larger than the bare one, by the electrons' coupling to vibrations and spins.", "at_the_fermi_level_per_ev_and_atom": 0.6, "bare_sommerfeld_coefficient_mj_per_k2_and_mole_of_atoms": 1.4, "by_depth_below_the_fermi_level_per_ev_and_atom": {"0.5 eV": 0.71, "1 eV": 0.82, "1.5 eV": 0.84, "2 eV": 0.83, "2.5 eV": 0.78, "3 eV": 0.67, "3.5 eV": 0.57, "4 eV": 0.48, "4.5 eV": 0.39, "5 eV": 0.32, "5.5 eV": 0.27, "6 eV": 0.19, "6.5 eV": 0.12, "7 eV": 0.16, "7.5 eV": 0.12, "8 eV": 0.19}}, "thermodynamics": {"method": "Our harmonic sums over the modes of cells 1 and 2, in r²SCAN without spin, by our plane-wave PAW DFT code, at constant volume and with no part for electrons or spins.", "known_error": "They weren't checked against measurements. They leave out anharmonicity, expansion, the glass transition and the configurational entropy.", "heat_capacity_j_per_g_k": {"100 K": 0.126, "150 K": 0.171, "200 K": 0.202, "250 K": 0.223, "300 K": 0.237, "400 K": 0.255, "500 K": 0.265, "600 K": 0.271}, "vibrational_entropy_at_300_k_j_per_k_and_mole_of_atoms": 25.3, "zero_point_energy_mev_per_atom": 53.7}, "run_times": ["r²SCAN ground state and Kubo–Greenwood sums in our DFT code, 6 runs (99 to 101 atoms): 167 to 181 s each on 16 vCPUs (AMD EPYC).", "r²SCAN relaxation, perturbation theory and Allen–Feldman sums in our DFT code, 2 runs (99 to 101 atoms): 511 to 533 s each on 16 vCPUs (AMD EPYC)."]}